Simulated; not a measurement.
{"formula": "Ni2ZrIn", "space_group": "Fm-3m", "property": "phonon spectrum", "method": {"name": "harmonic phonons by finite displacements in r²SCAN", "program": "The DFT code for the forces and phonopy 4.13 for the interpolation, with our own scripts for the force constants and sums", "known_error": "In our tests on crystals that r²SCAN makes metals without moments, the entropy at 298 K was typically 2% from the measured one and at worst 13% too low (13 crystals), the highest optical frequency at Γ, without any longitudinal shift, typically 4% and at worst 14% (14), and the zone's boundary wasn't tested."}, "notes": ["The force constants are from frozen waves at 6 distinct wavevectors, on a superlattice that is at least 12 Å across.", "The electrons are smeared by 0.15 eV, which weakens any anomaly that comes from the Fermi surface.", "The sums over the modes are given whether or not the crystal survives to each temperature, and leave out anharmonicity, thermal expansion and the electrons' part.", "The k-points can move a metal's low modes far: in our tests a denser mesh raised one by half in one metal, and made a large imaginary one real in another.", "An instability that the Fermi surface causes between the calculated wavevectors could be missed, as could a weak one to a uniform strain.", "The Debye temperature is that of a Debye spectrum with the same mean frequency, and can lie far from the usual one, which rests on the sound waves.", "The dispersion's lines are in the reciprocal axes of the conventional cell, and run from Γ up to the wave that doubles the primitive cell. A point with * is interpolated, which is least sure for the lowest branches, and can make a real mode imaginary."], "structure": {"cell": {"a": 6.269}, "sites": [["Ni", "8c", 0.25, 0.25, 0.25], ["Zr", "4a", 0, 0, 0], ["In", "4b", 0.5, 0.5, 0.5]], "relaxed_in": "r²SCAN", "starting_structure": "a calculated one from the Materials Project"}, "values": {"has_imaginary_modes": false, "highest_frequency_cm-1": 212, "optical_frequencies_at_gamma_cm-1": [92, 92, 92, 180, 180, 180, 202, 202, 202], "frequencies_at_zone_boundary_cm-1": {"X": [75, 75, 109, 125, 125, 148, 148, 148, 149, 208, 211, 211], "L": [79, 79, 89, 89, 127, 135, 178, 179, 179, 186, 186, 192]}, "dispersion_cm-1": {"(ζ, 0, 0)": {"ζ = 0": [0, 0, 0, 92, 92, 92, 180, 180, 180, 202, 202, 202], "ζ = 1/4*": [38, 38, 62, 90, 90, 107, 175, 181, 181, 199, 200, 200], "ζ = 1/2": [74, 74, 84, 84, 111, 131, 155, 177, 177, 198, 202, 202], "ζ = 3/4*": [78, 78, 106, 106, 122, 142, 144, 162, 162, 204, 208, 208], "ζ = 1": [75, 75, 109, 125, 125, 148, 148, 148, 149, 208, 211, 211]}, "(ζ, ζ, 0)": {"ζ = 0": [0, 0, 0, 92, 92, 92, 180, 180, 180, 202, 202, 202], "ζ = 1/4*": [29, 54, 88, 95, 102, 104, 176, 177, 180, 196, 197, 200], "ζ = 1/2": [47, 82, 95, 119, 119, 149, 160, 164, 168, 189, 197, 207], "ζ = 3/4*": [65, 98, 107, 111, 136, 138, 139, 152, 170, 204, 207, 211], "ζ = 1": [75, 75, 109, 125, 125, 148, 148, 148, 149, 208, 211, 211]}, "(ζ, ζ, ζ)": {"ζ = 0": [0, 0, 0, 92, 92, 92, 180, 180, 180, 202, 202, 202], "ζ = 1/8*": [25, 25, 62, 95, 95, 95, 180, 180, 180, 200, 200, 200], "ζ = 1/4*": [48, 48, 98, 98, 101, 118, 173, 179, 179, 194, 194, 197], "ζ = 3/8*": [68, 68, 94, 94, 112, 155, 158, 179, 179, 188, 188, 196], "ζ = 1/2": [79, 79, 89, 89, 127, 135, 178, 179, 179, 186, 186, 192]}}, "density_of_states": {"bin_width_cm-1": 20, "percent_of_modes": [0, 1, 3, 9, 13, 11, 10, 14, 13, 13, 13]}, "mean_frequency_cm-1": 142, "mean_frequency_by_element_cm-1": {"Ni": 130, "Zr": 167, "In": 139}, "debye_temperature_of_the_mean_frequency_K": 271, "widest_gap_cm-1": 0, "zero_point_energy_meV_per_atom": 26.3, "vibrational_free_energy_meV_per_atom": {"50 K": 26, "100 K": 21, "200 K": 0, "298 K": -33, "600 K": -177, "1000 K": -429}, "vibrational_entropy_J_per_K_mol_atoms": {"50 K": 3.9, "100 K": 13.1, "200 K": 27.4, "298 K": 36.7, "600 K": 53.7, "1000 K": 66.4}, "isochoric_heat_capacity_J_per_K_mol_atoms": {"50 K": 8.5, "100 K": 17.7, "200 K": 22.7, "298 K": 23.9, "600 K": 24.7, "1000 K": 24.8}, "isochoric_specific_heat_at_298_K_J_per_g_K": 0.296, "mean_on_site_force_constant_N_per_m": {"Ni": 65, "Zr": 161, "In": 148}, "rms_displacement_along_one_axis_at_298_K_Å": {"Ni": 0.107, "Zr": 0.073, "In": 0.078}, "rms_displacement_along_one_axis_at_0_K_Å": {"Ni": 0.05, "Zr": 0.036, "In": 0.035}}, "ground_state": {"method": "r²SCAN", "program": "dft", "energy_above_hull_meV_per_atom": 1, "magnetic_order": "none"}, "notes_on_the_results": {"notes": ["The zone's boundary is listed only where a wave doubles the cell. The softest mode there has 69% of its kinetic energy on Ni and 28% on In, and moves the atoms mostly across the wavevector. Ni moves furthest.", "The spectrum has no gap wider than 6 cm⁻¹."]}, "run_times": {"this_property": ["r²SCAN single point (4 atoms, 3,456 k-points): 9 s on 4 vCPUs (AMD EPYC).", "r²SCAN single point, 11 runs: from 27 s (4 atoms, 3,456 k-points) to 2.3 min (16 atoms, 864 k-points) on 16 vCPUs (AMD EPYC), summing to 15 min.", "phonopy, phonon spectrum and thermal properties from given force constants (4 atoms): 2 s on 4 vCPUs (AMD EPYC).", "phonopy, phonon density of states from given force constants (4 atoms): 2 s on 4 vCPUs (AMD EPYC).", "phonopy, phonon dispersion from given force constants (4 atoms): 2 s on 4 vCPUs (AMD EPYC).", "Together these used 4.0 vCPU-hours."]}}